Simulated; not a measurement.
{"formula": "RbYPo2", "space_group": "R-3m", "property": "Bader charges", "method": {"name": "r²SCAN+rVV10, with Bader's analysis of the density", "program": "our DFT code", "known_error": "In our tests on over 100 crystals, our DFT code's and VASP's mean charges of an element differed by 0.01 e in the median, and by about 0.3 e at most, in perchlorates, where our DFT code's match a calculation with all the electrons."}, "notes": ["A Bader charge is not an oxidation state: in a salt it's usually smaller, and in an alloy it also counts how the atoms share the space.", "Our own script averages the atoms' charges, and gives any maximum of the density on a bond between two like atoms of a non-metal or metalloid to those atoms.", "The values leave out spin–orbit coupling.", "The remaining notes are on the crystal's structure and ground state.", "Nearly all the compounds of Po from which the hull is built are copies of like elements' compounds, so a missing competing phase is likelier than usual.", "Without spin–orbit coupling, the gap in r²SCAN+rVV10 of a compound of Pb, Bi or Po can be far wider than the real one, as it is in PbTe and Bi₂Te₃.", "With spin–orbit coupling a gap in r²SCAN+rVV10 is usually too narrow, so it needn't be nearer the real one than the gap without."], "structure": {"cell": {"a": 4.586, "c": 25.856}, "sites": [["Rb", "3a", 0, 0, 0], ["Y", "3b", 0, 0, 0.5], ["Po", "6c", 0, 0, 0.2349]], "relaxed_in": "r²SCAN+rVV10", "starting_structure": "a guess, made by putting other elements into another crystal's structure, with its cell estimated from like compounds, by learned potentials and a fit to DFT's volumes"}, "values": {"mean_charges_e": {"Rb": 0.76, "Y": 1.82, "Po": -1.29}, "mean_basin_volumes_Å3": {"Rb": 30.2, "Y": 17.5, "Po": 54.6}}, "ground_state": {"method": "r²SCAN+rVV10", "program": "our DFT code", "energy_above_hull_meV_per_atom": 0, "magnetic_order": "none"}, "run_times": {"this_property": ["Our DFT code, r²SCAN+rVV10 single point with Bader charges (4 atoms, 256 k-points): 21 s on 4 vCPUs (Intel Xeon)."]}}